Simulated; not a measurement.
{"series": "Ions by the loss of CO from Ir(allyl)(CO)ₙ, in the gas", "what_changes": "the number of CO ligands, n", "about": "These values are gathered from the members' own records, and the series may have further members that aren't given here. A pair of members is compared in the methods that have both. The methods disagree on it if two put it in opposite orders, each by more than any stated margin, and it's otherwise too close to tell if one is within that margin. Signs are counted likewise. A percentage is null where the mean size is within the margin. Agreement between methods doesn't show that they're right.", "quantities": [{"quantity": "the threshold at 0 K of dissociative ionisation, in eV", "methods_and_checks": ["A threshold is the least energy that an electron has to bring for the parts at rest, with no barrier or resonance calculated, and a negative one means that the step gives out energy. Single points in PySCF, in a triple-zeta basis with diffuse functions (quadruple zeta for CCSD(T)), on ωB97X-D3(BJ) structures, with a shared spin–orbit shift and, unless the value is vertical, zero-point energy. A member may never have been made. Each ion has the lowest form that any start reached. Other isomers weren't searched for, and may lie lower. The check that follows covers only the members that are marked as within it. On 16 measured thresholds of dissociative ionisation (of halomethanes, three hydrides and three carbonyls), ωB97M-V is off by a mean of 0.25 eV (2.1%), which passes the limit of 3% that was set beforehand, as do its trends."], "members": [{"member": "e⁻ + Ir(allyl)(CO) → Ir(allyl)⁺ + CO + 2 e⁻", "ωB97M-V": 9.3, "PBE0-D3(BJ)": 9.71, "r²SCAN-D4": 9.94, "B2GP-PLYP-D3(BJ)": 9.81, "CCSD(T)": 9.57}, {"member": "e⁻ + Ir(allyl)(CO)2 → Ir(allyl)(CO)⁺ + CO + 2 e⁻", "ωB97M-V": 9.72, "PBE0-D3(BJ)": 10.13, "r²SCAN-D4": 10.34, "B2GP-PLYP-D3(BJ)": 10.27, "CCSD(T)": 10.0}, {"member": "e⁻ + Ir(allyl)(CO)3 → Ir(allyl)(CO)2⁺ + CO + 2 e⁻", "note": "ωB97M-V lies 0.42 eV outside the other functionals' range for this value, so the main value is unsure. In smaller compounds of transition metals where it did so, CCSD(T) usually lay towards the others.", "ωB97M-V": 8.58, "PBE0-D3(BJ)": 9.0, "r²SCAN-D4": 9.2, "B2GP-PLYP-D3(BJ)": 9.17}], "agreement": {"margin": 0.05, "all methods": {"on_each_member's_sign": {"agree": 3, "disagree": 0}, "on_each_pair's_order": {"agree": 3, "disagree": 0}}, "PBE0-D3(BJ) against ωB97M-V": {"on_each_member's_sign": {"agree": 3, "disagree": 0}, "on_each_pair's_order": {"agree": 3, "disagree": 0}, "mean_difference": 0.413, "mean_absolute_difference_as_percent_of_the_mean_size": 4.5, "mean_absolute_difference_in_changes_between_members_as_percent_of_their_mean_size": 0.9}, "r²SCAN-D4 against ωB97M-V": {"on_each_member's_sign": {"agree": 3, "disagree": 0}, "on_each_pair's_order": {"agree": 3, "disagree": 0}, "mean_difference": 0.627, "mean_absolute_difference_as_percent_of_the_mean_size": 6.8, "mean_absolute_difference_in_changes_between_members_as_percent_of_their_mean_size": 1.8}, "B2GP-PLYP-D3(BJ) against ωB97M-V": {"on_each_member's_sign": {"agree": 3, "disagree": 0}, "on_each_pair's_order": {"agree": 3, "disagree": 0}, "mean_difference": 0.55, "mean_absolute_difference_as_percent_of_the_mean_size": 6.0, "mean_absolute_difference_in_changes_between_members_as_percent_of_their_mean_size": 7.0}, "CCSD(T) against ωB97M-V": {"on_each_member's_sign": {"agree": 2, "disagree": 0}, "on_each_pair's_order": {"agree": 1, "disagree": 0}, "mean_difference": 0.275, "mean_absolute_difference_as_percent_of_the_mean_size": 2.9, "mean_absolute_difference_in_changes_between_members_as_percent_of_their_mean_size": 2.4}}}, {"quantity": "the threshold at 0 K of dissociative attachment, with the electron on what remains, in eV", "methods_and_checks": ["A threshold is the least energy that an electron has to bring for the parts at rest, with no barrier or resonance calculated, and a negative one means that the step gives out energy. Single points in PySCF, in a triple-zeta basis with diffuse functions (quadruple zeta for CCSD(T)), on ωB97X-D3(BJ) structures, with a shared spin–orbit shift and, unless the value is vertical, zero-point energy. A member may never have been made. Each ion has the lowest form that any start reached. Other isomers weren't searched for, and may lie lower. Thresholds of attachment aren't checked against measurements."], "members": [{"member": "e⁻ + Ir(allyl)(CO) → Ir(allyl)⁻ + CO", "ωB97M-V": 1.8, "PBE0-D3(BJ)": 2.02, "r²SCAN-D4": 2.09, "B2GP-PLYP-D3(BJ)": 1.98, "CCSD(T)": 1.65}, {"member": "e⁻ + Ir(allyl)(CO)2 → Ir(allyl)(CO)⁻ + CO", "ωB97M-V": 1.29, "PBE0-D3(BJ)": 1.46, "r²SCAN-D4": 1.45, "B2GP-PLYP-D3(BJ)": 1.36, "CCSD(T)": 1.18}, {"member": "e⁻ + Ir(allyl)(CO)3 → Ir(allyl)(CO)2⁻ + CO", "ωB97M-V": 0.2, "PBE0-D3(BJ)": 0.26, "r²SCAN-D4": 0.23, "B2GP-PLYP-D3(BJ)": 0.31}], "agreement": {"margin": 0.05, "all methods": {"on_each_member's_sign": {"agree": 3, "disagree": 0}, "on_each_pair's_order": {"agree": 3, "disagree": 0}}, "PBE0-D3(BJ) against ωB97M-V": {"on_each_member's_sign": {"agree": 3, "disagree": 0}, "on_each_pair's_order": {"agree": 3, "disagree": 0}, "mean_difference": 0.15, "mean_absolute_difference_as_percent_of_the_mean_size": 13.7, "mean_absolute_difference_in_changes_between_members_as_percent_of_their_mean_size": 10.0}, "r²SCAN-D4 against ωB97M-V": {"on_each_member's_sign": {"agree": 3, "disagree": 0}, "on_each_pair's_order": {"agree": 3, "disagree": 0}, "mean_difference": 0.16, "mean_absolute_difference_as_percent_of_the_mean_size": 14.6, "mean_absolute_difference_in_changes_between_members_as_percent_of_their_mean_size": 16.2}, "B2GP-PLYP-D3(BJ) against ωB97M-V": {"on_each_member's_sign": {"agree": 3, "disagree": 0}, "on_each_pair's_order": {"agree": 3, "disagree": 0}, "mean_difference": 0.12, "mean_absolute_difference_as_percent_of_the_mean_size": 10.9, "mean_absolute_difference_in_changes_between_members_as_percent_of_their_mean_size": 6.9}, "CCSD(T) against ωB97M-V": {"on_each_member's_sign": {"agree": 2, "disagree": 0}, "on_each_pair's_order": {"agree": 1, "disagree": 0}, "mean_difference": -0.13, "mean_absolute_difference_as_percent_of_the_mean_size": 8.4, "mean_absolute_difference_in_changes_between_members_as_percent_of_their_mean_size": 7.8}}}]}